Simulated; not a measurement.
{"formula": "SrCuSn2", "space_group": "Cmcm", "property": "dilute substitutional solute", "of": {"solute": "In"}, "method": {"name": "r²SCAN supercell, relaxed in a fixed cell and corrected for its strain", "program": "dft", "known_error": "In pure non-magnetic metals, plain r²SCAN missed 22 measured heats of solution by 0.13 eV on average and up to 0.5, 32 changes of volume by 0.6 Å³ and up to 3.8, with transition metals' the worst, and 18 bindings with a vacancy by 0.07 eV and up to 0.2, and all three heats at saturation were 0.3 to 0.7 eV too high; no compound was checked."}, "notes": ["One atom of In took the place of one of Sn or Cu or Sr in a supercell of 48 atoms that repeats every 10.3 Å, and the atoms were relaxed in the fixed cell. Each of four unlike sites was calculated.", "An element's sites are numbered in the order in which the structure lists them.", "The values leave out spin–orbit coupling."], "structure": {"cell": {"a": 4.616, "b": 19.429, "c": 4.543}, "sites": [["Sr", "4c", 0, 0.1084, 0.25], ["Cu", "4c", 0, 0.3244, 0.25], ["Sn", "4c", 0, 0.4566, 0.25], ["Sn", "4c", 0, 0.7496, 0.25]], "relaxed_in": "r²SCAN", "starting_structure": "a measured one from the Crystallography Open Database"}, "values": {"replaces": "Sn", "site": ["Sn", "4c", 0, 0.7496, 0.25], "heat_of_solution_from_its_element_eV": -0.24, "chemical_potential_of_the_replaced_atom_for_that_heat_from_its_element_eV": -0.27, "heat_of_solution_at_saturation_eV": 0.07, "change_of_volume_Å3_per_solute_atom": -0.7}, "ground_state": {"method": "r²SCAN", "program": "dft", "energy_above_hull_meV_per_atom": 0, "magnetic_order": "none"}, "notes_on_the_results": {"notes": ["Its heat of solution on Sn2 is −0.24 eV, counted from tetragonal In (space group I4/mmm), so dissolving it gives off heat. That is for the growth of the host that favours the solute most, with a chemical potential, counted from the element at 0 K, of −0.27 eV for Sn, in equilibrium with solid SrCu₂Sn₂ from the Materials Project and solid SrSn from the Materials Project. The heat would be −0.13 eV on Sn1, 0.36 eV on Cu and 1.03 eV on Sr, in the growth that favours each. So those differences needn't be site preferences. The In prefers the site of Sn2 to that of Cu by 0.65 eV where the host is grown poorest in Sn, the site of Sn2 to that of Cu by 0.32 eV where it is poorest in Cu, and the site of Sn2 to that of Cu by 0.36 eV where it is poorest in Sr. At saturation the heat on Sn2 is 0.07 eV, with chemical potentials, counted from the elements at 0 K, of −0.12 eV for In and −0.08 eV for Sn, in equilibrium with solid SrCu₂Sn₂ from the Materials Project and solid SrInSn (structure by analogy). That heat depends on how stable solid SrInSn really is, for which only a predicted structure was used. The higher the heat at saturation, the less dissolves.", "With the In on Sn2, relaxing moves the nearest atoms: 4 Cu by 0.02 Å outwards. The In stays on the site, and as nearest neighbours has 4 Cu at 2.71 to 2.75 Å and 4 Sn at 3.20 Å. By the cell's stress and the host's bulk modulus, each atom of In would shrink the crystal by 0.7 Å³, or 3% of a mean atom's volume. This state has no moments, and no run started with one on the solute.", "On Sn1 the In would change the volume by +0.5 Å³, and has 1 Cu at 2.57 Å and 2 Sn at 2.80 Å. On Cu it would change the volume by +21.7 Å³, and has 5 Sn at 2.75 to 2.93 Å. On Sr it would change the volume by −0.1 Å³, and has 10 Sn at 3.32 to 3.74 Å and 4 Cu at 3.62 Å.", "No site between the atoms was calculated. Each cell was relaxed again after the In had been pushed 0.3 Å off its place, so that no symmetry could hold it. That gained no more than 0.02 eV. A lower form may still have been missed. Zero-point motion and the entropy of vibrations are left out."]}, "run_times": {"this_property": ["Choice of a supercell: 2 s on 16 vCPUs (Intel Xeon).", "r²SCAN single point, 11 runs: from 45 s (8 atoms, 864 k-points) to 5.7 min (48 atoms, 144 k-points) on 16 vCPUs, summing to 29 min.", "r²SCAN relaxation in a fixed cell, 12 runs (48 atoms, 12 k-points): from 43 s to 60 s (both of those: 4 steps) on 16 vCPUs (AMD EPYC), summing to 10 min.", "Together these used 10 vCPU-hours.", "Its runs, timed or not, include those on the perfect crystal, but not any shared ones behind its elements' energies and its competing phases."]}}